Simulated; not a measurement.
{"formula": "BaGaAlO4", "space_group": "C2", "property": "second-order optical susceptibility", "method": {"name": "r²SCAN perturbation theory to third order, for the electrons at low frequency with the ions held", "program": "The DFT code, with our own scripts for the figures over directions", "known_error": "In our tests on 17 crystals with gaps over 1.5 eV in r²SCAN, a main entry was typically 15% from the one measured with infrared light and at worst 3 times it, in NaNO₂, and small entries were far rougher."}, "notes": ["The response has local fields but no excitons, and keeps r²SCAN's own gap, which is about 4.3 eV on its k-mesh, though a mesh can miss the band edges.", "d is half of χ⁽²⁾, in Voigt's notation with x along a, y along b and z normal to both. Symmetry, and Kleinman's at low frequency, gives the entries that aren't listed, and all change sign in the inverted crystal.", "A powder's d is Kurtz and Perry's root mean square over orientations, which ignores phase matching. The largest d is a size, without its sign.", "Miller's ratio is the powder's d over the cube of the mean linear susceptibility.", "The remaining notes are on the crystal's structure and ground state.", "The gap in r²SCAN is typically 20 to 30% too narrow, by our tests."], "caution": "The crystal's structure or ground state is in some doubt; see the notes after the results.", "values": {"powder_d_pm_per_V": 0.81, "largest_d_with_pump_and_harmonic_polarised_alike_pm_per_V": 1.31, "light_polarised_for_that_d": "at θ = 35° from z and φ = 108° from x", "d_pm_per_V": {"d23": 1.13, "d22": -0.53, "d16": -0.45, "d14": -0.36}, "refractive_indices_for_light_polarised": {"at θ = 37° from z and φ = 180° from x": 1.722, "along b": 1.743, "at θ = 53° from z and φ = 0° from x": 1.755}, "miller_ratio_pm_per_V": 0.097}, "structure": {"cell": {"a": 9.174, "b": 5.258, "c": 8.92, "beta": 91.87}, "sites": [["Ba", "4c", 0.008, 0, 0.2401], ["Ga", "4c", 0.1655, 0.4706, 0.5552], ["Al", "4c", 0.1669, 0.5218, 0.9451], ["O", "2a", 0, 0.6474, 0], ["O", "2b", 0, 0.2889, 0.5], ["O", "4c", 0.1657, 0.5812, 0.7508], ["O", "4c", 0.1794, 0.7488, 0.4356], ["O", "4c", 0.1829, 0.1938, 0.9804]], "relaxed_in": "r²SCAN", "starting_structure": "a calculated one from the Materials Project"}, "ground_state": {"method": "r²SCAN", "program": "dft", "energy_above_hull_meV_per_atom": 14, "magnetic_order": "none"}, "notes_on_the_results": {"notes": ["The remaining notes are on the crystal's structure and ground state.", "The crystal's relaxation moved far from the starting structure."]}, "run_times": {"this_property": ["r²SCAN DFPT Raman tensors and χ⁽²⁾ with their ground state (14 atoms, 18 k-points, 75-point k-mesh for the density and further k-points of its own for the field's response): 60 s on 16 vCPUs (AMD EPYC)."]}}